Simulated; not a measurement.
{"formula": "ScZrAuIn", "space_group": "P4mm", "property": "Mössbauer parameters", "of": {"nucleus": "197Au"}, "method": {"name": "r²SCAN", "program": "dft", "known_error": "Those of linear gold(I) were 11 to 38% too small, and those of square-planar gold(III) up to 1.9 mm/s off, most of all where the measured one is near zero."}, "notes": ["Spin–orbit coupling is left out, which can move the gradients at and beside Au and In. In our tests it moved some heavy elements' by next to nothing, and Bi's in Bi₂Se₃ by over half.", "The line was fitted to shifts from −1.47 to +2.45 mm/s, so one outside that range may be further off."], "values": {"sites": {"Au": {"isomer_shift_mm_per_s": null, "quadrupole_splitting_mm_per_s": -1.9, "Vzz_1e21_V_per_m2": -17.9, "asymmetry": 0, "Vzz_axis": "along c"}}}, "structure": {"cell": {"a": 3.186, "c": 8.181}, "sites": [["Sc", "1a", 0, 0, 0], ["Zr", "1a", 0, 0, 0.4648], ["Au", "1b", 0.5, 0.5, 0.2238], ["In", "1b", 0.5, 0.5, 0.7306]], "relaxed_in": "r²SCAN", "starting_structure": "a calculated one from the Alexandria database"}, "ground_state": {"method": "r²SCAN", "program": "dft", "energy_above_hull_meV_per_atom": 71, "magnetic_order": "none"}, "notes_on_the_results": {"notes": ["The parameters are for atoms at rest. Velocities are for the γ ray of 77.3 keV. The splitting has the sign of eQVzz, for the ground level's tabulated quadrupole moment Q of +547 mb (Stone, IAEA, INDC(NDS)-0833, 2021).", "At Au the isomer shift comes out as +5.31 mm/s.", "By Löwdin's projections in the DFT code, Au's d orbitals hold 9.56 electrons, and dxy + dx²−y² − (dxz + dyz)/2 − dz² is +0.03, with z along the axis of Vzz. These counts move charge from anions to cations, so they compare only between sites with like neighbours, and to about 0.03 electron. A positive imbalance makes Vzz more positive, but uneven p orbitals, which aren't counted, often outweigh it.", "The isomer shift is against a source in Pt, from the density at the nucleus by a straight line that is fitted to the measured shifts of 12 sites. It misses those by nearly a fifth of their range, so the shift isn't given as a value."]}, "run_times": {"this_property": ["r²SCAN single point with electric field gradients (4 atoms, 12,168 k-points): 60 s on 4 vCPUs (Intel Xeon).", "r²SCAN single point with electric field gradients on a coarser k-mesh as a check (4 atoms, 4,536 k-points): 78 s on 4 vCPUs (Intel Xeon).", "r²SCAN single point (4 atoms, 2,560 k-points): 31 s on 4 vCPUs (Intel Xeon).", "Together these used 11 vCPU-minutes."]}}